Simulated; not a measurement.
{"formula": "CsGeICl2", "space_group": "Cm", "property": "band gap", "method": {"name": "HSE06, without phonons or spin–orbit coupling, but for the values that name the coupling", "program": "dft", "known_error": "In our tests on 31 oxides and halides of Zn, Cd, Ga, In, Ge, Sn or Sb, HSE06's gap was nearly always narrower than the measured one, by 0.55 eV on average."}, "notes": ["The change that spin–orbit coupling makes to the gap is from HSE06 made self-consistent with it.", "If this is a halide perovskite, its gap with the coupling is far too narrow: in our tests by 0.5 eV with germanium, and in static cubic cells by 1.1 to 2.1 with tin and 1.5 with lead.", "Coordinates of k are in the reciprocal axes of the conventional cell."], "caution": "The crystal's structure or ground state is in some doubt; see the notes after the results.", "structure": {"cell": {"a": 7.78, "b": 7.741, "c": 5.888, "beta": 90.72}, "sites": [["Cs", "2a", 0, 0, 0], ["Ge", "2a", 0.4579, 0, 0.5459], ["I", "2a", 0.5026, 0, 0.0504], ["Cl", "4b", 0.2549, 0.2238, 0.5463]], "relaxed_in": "r²SCAN+rVV10", "starting_structure": "a calculated one, made by putting other elements into a structure from the Materials Project or the Crystallography Open Database and relaxing it with the learned potential PET-OMat"}, "values": {"band_gap_eV": 1.41, "gap_type": "direct", "valence_top_at": "zone-boundary point k = (1, 0, −0.5)", "conduction_bottom_at": "zone-boundary point k = (1, 0, −0.5)", "least_direct_gap_eV": 1.41, "band_gap_with_spin_orbit_eV": 1.37, "least_direct_gap_with_spin_orbit_eV": 1.37}, "ground_state": {"method": "r²SCAN+rVV10", "program": "dft", "energy_above_hull_meV_per_atom": 20, "band_gap_eV": 1.05, "band_gap_with_spin_orbit_eV": 1.01, "magnetic_order": "none"}, "notes_on_the_results": {"notes": ["The remaining notes are on the crystal's structure and ground state.", "The crystal's relaxation moved far from the starting structure.", "The crystal's strongest bonds, judged by their lengths, formed layers before its relaxation, and now form a three-dimensional network."]}, "run_times": {"this_property": ["HSE06 single point with band energies, 2 runs (5 atoms, bands at 1 k-point): 9 s (108 k-points) and 14 s (3×3×3 k-mesh) on 16 vCPUs.", "HSE06+SOC single point with band energies (5 atoms, 3×3×3 k-mesh, bands at 1 k-point): 44 s on 16 vCPUs (Intel Xeon).", "Together these used 18 vCPU-minutes."]}}